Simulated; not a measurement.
{"formula": "C10H22I2N10NiS2", "space_group": "P-1", "property": "electric field gradients and quadrupole couplings", "method": {"name": "r²SCAN+rVV10", "program": "our DFT code", "known_error": "In our tests on 74 crystals, none a known magnet or with a U, 83 quadrupole couplings lay typically 10% from the measured ones, but small ones can be far off, and in four salts with nearly degenerate d orbitals Fe's Mössbauer splittings were mostly 1.6 to 3 times too large."}, "notes": ["The gradients are for atoms at rest. Vzz is the tensor's principal value of largest size. A coupling is the size of eQVzz/h, for the isotope's tabulated quadrupole moment Q (Stone, IAEA, INDC(NDS)-0833, 2021). A site's number counts its element's sites in the structure's order.", "Spin–orbit coupling is left out, which can move the gradients at and beside I. In our tests it moved some heavy elements' by next to nothing, and Bi's in Bi₂Se₃ by over half.", "The gradient at Ni is less sure than the known error says. In our repeats of gradients over 0.3 × 10²¹ V/m² that passed our other checks, our DFT code's and VASP's sizes differed by over a quarter at 17 of 48 sites of Ni and 12 of 44 of Ir, against 4% of all others.", "The gradients are those of the magnetic state, whose order, uneven filling of the orbitals or slight distortion can give a site a gradient or an asymmetry that the structure's symmetry forbids. Where it makes a site's atoms differ, the largest is given. An NQR line leaves out the hyperfine field of that order, which would split it.", "Our tests had no ²H, and no ¹⁴N in a molecule. Where water or a CH₃, NH₃ or NH₄ group turns, a measured coupling is an average, and can be far smaller.", "The remaining notes are on the crystal's structure and ground state.", "Without a U, the gap in r²SCAN+rVV10 of a compound with moments on an open d shell can be several times too narrow.", "r²SCAN+rVV10 can choose the wrong magnetic order, or give one to a crystal that really has none."], "caution": "Some of these results are doubtful; see the notes after them.", "structure": {"cell": {"a": 7.746, "b": 8.779, "c": 8.465, "alpha": 104.08, "beta": 91.18, "gamma": 111.09}, "sites": [["Ni", "1a", 0, 0, 0], ["C", "2i", 0.1452, 0.1672, 0.3737], ["C", "2i", 0.2484, 0.5664, 0.703], ["C", "2i", 0.2311, 0.1399, 0.5054], ["C", "2i", 0.2403, 0.9824, 0.4454], ["C", "2i", 0.2728, 0.8919, 0.8518], ["N", "2i", 0.1044, 0.0354, 0.2413], ["N", "2i", 0.1208, 0.8284, 0.9136], ["N", "2i", 0.1634, 0.9249, 0.2881], ["N", "2i", 0.2634, 0.1632, 0.963], ["N", "2i", 0.3479, 0.0607, 0.8678], ["H", "2i", 0.0656, 0.7, 0.8898], ["H", "2i", 0.1141, 0.5416, 0.6379], ["H", "2i", 0.1135, 0.2754, 0.3659], ["H", "2i", 0.1563, 0.8155, 0.2069], ["H", "2i", 0.2318, 0.5321, 0.819], ["H", "2i", 0.2605, 0.2514, 0.9051], ["H", "2i", 0.2853, 0.2245, 0.6259], ["H", "2i", 0.2958, 0.9078, 0.4997], ["H", "2i", 0.3209, 0.496, 0.6263], ["H", "2i", 0.3454, 0.2297, 0.0724], ["H", "2i", 0.4747, 0.1211, 0.8338], ["S", "2i", 0.4012, 0.7843, 0.7363], ["I", "2i", 0.2949, 0.5727, 0.189]], "relaxed_in": "r²SCAN+rVV10", "starting_structure": "a measured one from the Crystallography Open Database"}, "values": {"sites": {"Ni": {"Vzz_1e21_V_per_m2": -2.54, "asymmetry": 0.62, "isotope": "61Ni", "quadrupole_coupling_size_MHz": 9.97, "highest_NQR_line_MHz": 5.29}, "C1": {"Vzz_1e21_V_per_m2": -2.14, "asymmetry": 0.7}, "C2": {"Vzz_1e21_V_per_m2": 3.07, "asymmetry": 0.1}, "C3": {"Vzz_1e21_V_per_m2": 1.37, "asymmetry": 0.27}, "C4": {"Vzz_1e21_V_per_m2": -2.64, "asymmetry": 0.2}, "C5": {"Vzz_1e21_V_per_m2": 2.13, "asymmetry": 0.77}, "N1": {"Vzz_1e21_V_per_m2": 7.57, "asymmetry": 0.67, "isotope": "14N", "quadrupole_coupling_size_MHz": 3.74, "highest_NQR_line_MHz": 3.43}, "N2": {"Vzz_1e21_V_per_m2": 4.4, "asymmetry": 0.22, "isotope": "14N", "quadrupole_coupling_size_MHz": 2.17, "highest_NQR_line_MHz": 1.75}, "N3": {"Vzz_1e21_V_per_m2": -5.79, "asymmetry": 0.93, "isotope": "14N", "quadrupole_coupling_size_MHz": 2.86, "highest_NQR_line_MHz": 2.81}, "N4": {"Vzz_1e21_V_per_m2": -9.62, "asymmetry": 0.93, "isotope": "14N", "quadrupole_coupling_size_MHz": 4.76, "highest_NQR_line_MHz": 4.68}, "N5": {"Vzz_1e21_V_per_m2": -12.0, "asymmetry": 0.55, "isotope": "14N", "quadrupole_coupling_size_MHz": 5.94, "highest_NQR_line_MHz": 5.27}, "H1": {"Vzz_1e21_V_per_m2": 3.52, "asymmetry": 0.08, "isotope": "2H", "quadrupole_coupling_size_MHz": 0.244, "highest_NQR_line_MHz": 0.188}, "H2": {"Vzz_1e21_V_per_m2": 2.79, "asymmetry": 0.04, "isotope": "2H", "quadrupole_coupling_size_MHz": 0.193, "highest_NQR_line_MHz": 0.147}, "H3": {"Vzz_1e21_V_per_m2": 2.93, "asymmetry": 0.08, "isotope": "2H", "quadrupole_coupling_size_MHz": 0.202, "highest_NQR_line_MHz": 0.156}, "H4": {"Vzz_1e21_V_per_m2": 3.25, "asymmetry": 0.14, "isotope": "2H", "quadrupole_coupling_size_MHz": 0.225, "highest_NQR_line_MHz": 0.177}, "H5": {"Vzz_1e21_V_per_m2": 2.66, "asymmetry": 0.03, "isotope": "2H", "quadrupole_coupling_size_MHz": 0.184, "highest_NQR_line_MHz": 0.139}, "H6": {"Vzz_1e21_V_per_m2": 3.46, "asymmetry": 0.14, "isotope": "2H", "quadrupole_coupling_size_MHz": 0.239, "highest_NQR_line_MHz": 0.187}, "H7": {"Vzz_1e21_V_per_m2": 3.05, "asymmetry": 0.08, "isotope": "2H", "quadrupole_coupling_size_MHz": 0.211, "highest_NQR_line_MHz": 0.162}, "H8": {"Vzz_1e21_V_per_m2": 2.85, "asymmetry": 0.07, "isotope": "2H", "quadrupole_coupling_size_MHz": 0.197, "highest_NQR_line_MHz": 0.151}, "H9": {"Vzz_1e21_V_per_m2": 2.78, "asymmetry": 0.06, "isotope": "2H", "quadrupole_coupling_size_MHz": 0.192, "highest_NQR_line_MHz": 0.147}, "H10": {"Vzz_1e21_V_per_m2": 3.23, "asymmetry": 0.13, "isotope": "2H", "quadrupole_coupling_size_MHz": 0.223, "highest_NQR_line_MHz": 0.175}, "H11": {"Vzz_1e21_V_per_m2": 3.25, "asymmetry": 0.23, "isotope": "2H", "quadrupole_coupling_size_MHz": 0.225, "highest_NQR_line_MHz": 0.181}, "S": {"Vzz_1e21_V_per_m2": -23.2, "asymmetry": 0.8, "isotope": "33S", "quadrupole_coupling_size_MHz": 38.9, "highest_NQR_line_MHz": 21.4}, "I": {"Vzz_1e21_V_per_m2": -3.87, "asymmetry": 0.8, "Vzz_axis": "at 76° to the line to its nearest atom, an H", "isotope": "127I", "quadrupole_coupling_size_MHz": 64.4, "highest_NQR_line_MHz": 17.6}}}, "ground_state": {"method": "r²SCAN+rVV10", "program": "our DFT code", "energy_above_hull_meV_per_atom": 206, "magnetic_order": "ferromagnetic", "kind_of_order_is_decided_in_this_method": false}, "notes_on_the_results": {"notes": ["By Löwdin's projections, I's p orbital along the axis of Vzz holds 1.93 electrons, and the two across it 1.90 each on average. These counts move charge from anions to cations, so they compare only between sites with like neighbours, and to about 0.03 electron. In our tests an imbalance of under 0.2 electron followed the gradient poorly.", "Where the asymmetry is near 1, Vzz's sign and axis say little.", "The remaining notes are on the crystal's structure and ground state.", "Its volume ends 6% smaller than in the measured structure from which it began. The calculation leaves out thermal and zero-point expansion.", "The magnetic order is undecided, since the lowest states are too close to rank with confidence. The spins lie 7.7 Å or more apart and hardly couple, so they would be paramagnetic at all but the lowest temperatures."]}, "run_times": {"this_property": ["Our DFT code, r²SCAN+rVV10 single point with electric field gradients (47 atoms, 96 k-points, spin-polarised): 63 s on 16 vCPUs (AMD EPYC).", "Our DFT code, r²SCAN+rVV10 single point (47 atoms, 96 k-points, spin-polarised): 1.9 min on 16 vCPUs (AMD EPYC).", "Together these used 47 vCPU-minutes."]}}